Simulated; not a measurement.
{"material": "amorphous Ta₇₀Bi₃₀ oxide", "family": "optical oxide films and glasses", "design": {"base": "Ta", "second": "Bi", "second_percent": 30, "third": null, "third_percent": 0, "fourth": null, "fourth_percent": 0}, "nominal_atomic_percent": {"Bi": 9.38, "O": 68.75, "Ta": 21.88}, "method": "One cell of this glass, which learned potentials quenched from the melt and DFT then relaxed. One cell's values scatter about the glass's. Springs kept the hot anions from pairing. So fast a quench leaves more disorder than a real glass has, and the composition may really crystallise or unmix. VASP then calculated the cells in r²SCAN+rVV10 at one k-point, without spin. A cell counts as relaxed if no force is over 0.15 eV/Å. A learned potential proposes how the ions follow a strain or a field, and directions in which it slides are pinned. That can leave one cell's modulus a fifth too high. The moduli are Voigt's averages, an upper bound. Neighbours are counted within 1.32 times the cation's usual distance to its three nearest anions, and their means are over the cations. The mean bond length averages each kind of bond's median. The formation energy is from the elements' crystals and molecules, whose runs had their own cutoff and k-meshes, with no correction. The electrons' responses are plain r²SCAN's. ε∞ and the Born charges are from our DFT code, by perturbation theory on a 3×3×3 mesh, and the ions' part of κ from its r²SCAN+rVV10 forces at one k-point. For the charges and the ions' part, our DFT code first relaxed each cell's atoms and volume again, in r²SCAN+rVV10. ε∞, the other values and any relaxed structure shown are of the cells as VASP had relaxed them. The spectrum is VASP's, of independent electrons on a 2×2×2 mesh, with the empty bands raised by HSE06's shift. Tauc's line is fitted where α is 30,000 to 200,000 per cm, and no gap is given where it ends well below the cells' lowest transitions. The index is at 633 nm, from our DFT code's ε∞, with that spectrum's dispersion.", "check_against_measurements": {"summary": "Against measurements on dense films and bulk glasses of oxides and oxynitrides, this method's mean error, and its root-mean-square error in a change, were: density 1% low and 5% (45 cases); Young's modulus 18% low and 21% (29 cases); index 1% high and 3% (34 cases); dielectric constant κ 3% low and 37% (76 cases); Tauc gap 13% low and 23% (31 cases, and 1 with no value). Over amorphous materials of all sorts, they were 1% high and 2% for 50 bond lengths, and 1% high and 13% for 53 coordination numbers. No formation energy or thermal conductivity was compared. Those cases had ε∞, the Born charges and the forces from VASP, so the index and κ with our DFT code's haven't been compared with measurements.", "properties": {"density": {"bar": "met", "least_change_taken_as_resolved": "12%"}, "Young's modulus": {"bar": "missed, with an error in a change of 21% (23% among films), against a bar of 11% and 64% for predicting no change", "least_change_taken_as_resolved": "26%"}, "refractive index": {"bar": "missed, with an error in a change of 4.1% among films, against a bar of 3.5% and 19% for predicting no change", "least_change_taken_as_resolved": "7%"}, "dielectric constant κ": {"bar": "missed, with an error in a change of 37% (45% among films), against a bar of 15% and 90% for predicting no change", "least_change_taken_as_resolved": "57%"}, "Tauc gap": {"bar": "missed, with an error in a change of 23%, against a bar of 9% and 39% for predicting no change", "least_change_taken_as_resolved": "26%"}, "mean bond length": {"bar": "missed, with an error in a change of 2.7% among films, against a bar of 2% and 22% for predicting no change", "least_change_taken_as_resolved": "4%"}, "mean coordination number": {"bar": "missed, with an error in a change of 13% (15% among films), against a bar of 10% and 69% for predicting no change", "least_change_taken_as_resolved": "17%"}}}, "atoms_in_the_cell": {"Bi": 9, "O": 71, "Ta": 23}, "density_g_per_cm3": 7.905, "youngs_modulus_gpa": 78.456, "mean_coordination": 5.688, "mean_bond_length_angstrom": 2.069, "formation_energy_ev_per_atom": -2.681, "static_dielectric_constant": 20.612, "refractive_index": 2.169, "tauc_gap_ev": 4.52, "bulk_modulus_gpa": 58.695, "shear_modulus_gpa": 30.714, "electronic_dielectric_constant": 4.492, "hse06_gap_between_levels_at_gamma_ev": 4.558, "failures": [], "structure_from_the_learned_potential": {"cubic_cell_side_angstrom": 11.533, "positions_angstrom": {"Bi": [[5.483, 8.459, 1.227], [9.526, 3.719, 7.541], [0.225, 5.671, 4.621], [6.456, 2.885, 9.792], [10.637, 10.166, 0.44], [5.392, 11.208, 4.103], [1.403, 1.954, 4.458], [0.92, 0.004, 8.096], [10.135, 8.628, 8.572]], "O": [[2.115, 2.188, 7.976], [7.769, 7.598, 9.366], [5.449, 9.399, 8.689], [5.676, 5.621, 5.533], [8.379, 11.406, 6.639], [9.268, 0.344, 0.763], [0.812, 1.071, 10.089], [10.036, 10.574, 4.604], [0.276, 4.35, 8.654], [0.155, 3.052, 0.687], [9.566, 5.61, 8.85], [0.529, 0.069, 1.243], [0.668, 7.191, 8.991], [4.127, 7.817, 5.155], [2.874, 7.782, 2.363], [7.477, 4.651, 10.433], [0.539, 0.56, 5.766], [9.88, 6.082, 2.263], [5.041, 3.652, 2.321], [7.55, 4.289, 7.186], [11.203, 4.002, 3.278], [1.207, 8.409, 0.192], [2.925, 7.152, 10.474], [4.734, 1.112, 10.818], [2.498, 8.774, 7.961], [5.49, 6.781, 10.219], [3.549, 5.626, 0.667], [0.768, 5.573, 11.455], [8.082, 1.556, 3.279], [0.991, 5.866, 2.26], [5.765, 6.47, 3.272], [10.073, 8.947, 2.128], [10.7, 7.655, 4.662], [8.988, 2.293, 5.703], [5.676, 2.234, 7.42], [8.07, 7.359, 4.157], [3.128, 10.119, 10.248], [9.943, 5.071, 11.308], [4.42, 6.869, 7.748], [3.705, 3.803, 6.897], [7.941, 6.877, 0.76], [4.818, 3.767, 11.108], [3.559, 10.489, 4.898], [5.601, 3.259, 5.041], [10.463, 0.773, 7.654], [1.938, 5.906, 6.724], [10.127, 7.447, 10.481], [6.686, 0.153, 9.161], [3.964, 0.161, 8.203], [10.631, 1.69, 4.076], [6.295, 9.354, 4.769], [9.244, 10.432, 9.415], [5.645, 10.068, 11.372], [7.748, 4.276, 3.611], [9.921, 4.662, 5.305], [1.227, 9.855, 3.57], [2.758, 4.779, 9.229], [4.918, 0.853, 2.217], [1.713, 8.19, 5.295], [0.3, 9.749, 9.52], [2.814, 2.072, 0.882], [1.046, 3.551, 5.86], [6.812, 7.57, 6.805], [8.589, 2.13, 8.947], [3.355, 1.405, 5.463], [11.41, 9.654, 6.763], [7.312, 8.973, 2.067], [9.411, 3.31, 1.825], [5.378, 4.627, 8.72], [6.797, 2.17, 0.578], [4.523, 9.679, 2.75]], "Ta": [[8.429, 0.29, 8.462], [10.041, 0.607, 5.687], [2.965, 7.481, 6.713], [3.851, 1.717, 7.186], [6.331, 7.549, 4.936], [8.711, 7.706, 2.395], [4.176, 5.387, 10.315], [1.113, 1.54, 0.284], [11.009, 4.809, 1.41], [6.027, 7.703, 8.543], [2.942, 9.046, 3.903], [8.383, 1.772, 1.512], [4.949, 10.988, 9.916], [8.399, 6.213, 10.589], [5.928, 4.565, 3.715], [5.74, 4.182, 6.84], [1.945, 8.716, 9.901], [2.106, 6.807, 0.944], [11.265, 5.817, 9.814], [1.902, 4.1, 7.6], [11.451, 9.299, 4.922], [9.428, 3.288, 4.022], [4.743, 2.194, 1.03]]}}, "structure_relaxed_by_dft": {"cubic_cell_side_angstrom": 11.467, "positions_angstrom": {"Bi": [[5.532, 8.337, 1.285], [9.472, 3.71, 7.494], [0.253, 5.655, 4.588], [6.428, 2.853, 9.738], [10.571, 10.035, 0.405], [5.46, 11.202, 4.128], [1.352, 1.942, 4.354], [0.926, 11.427, 7.992], [10.024, 8.54, 8.498]], "O": [[2.094, 2.148, 7.892], [7.753, 7.602, 9.339], [5.428, 9.338, 8.604], [5.541, 5.599, 5.453], [8.278, 11.347, 6.582], [9.22, 0.339, 0.7], [0.823, 1.021, 9.998], [9.909, 10.506, 4.521], [0.241, 4.29, 8.601], [0.15, 3.007, 0.665], [9.5, 5.6, 8.808], [0.515, 0.007, 1.228], [0.668, 7.146, 8.923], [4.112, 7.806, 5.158], [2.893, 7.789, 2.341], [7.408, 4.652, 10.422], [0.505, 0.53, 5.688], [9.848, 6.002, 2.295], [4.95, 3.663, 2.297], [7.497, 4.338, 7.143], [11.188, 3.934, 3.269], [1.166, 8.384, 0.203], [2.909, 7.123, 10.421], [4.685, 1.069, 10.79], [2.438, 8.787, 7.897], [5.494, 6.763, 10.232], [3.568, 5.626, 0.686], [0.787, 5.522, 11.404], [8.006, 1.514, 3.25], [1.019, 5.817, 2.281], [5.752, 6.506, 3.228], [10.13, 8.876, 2.185], [10.615, 7.614, 4.537], [8.895, 2.29, 5.651], [5.653, 2.246, 7.373], [8.058, 7.267, 4.232], [3.083, 10.089, 10.179], [9.891, 5.051, 11.251], [4.334, 6.831, 7.77], [3.674, 3.785, 6.846], [7.934, 6.865, 0.831], [4.723, 3.72, 11.029], [3.598, 10.465, 4.92], [5.62, 3.246, 4.996], [10.378, 0.767, 7.591], [1.889, 5.874, 6.688], [10.093, 7.427, 10.443], [6.644, 0.171, 9.116], [3.965, 0.145, 8.125], [10.546, 1.669, 4.019], [6.325, 9.327, 4.838], [9.152, 10.345, 9.359], [5.623, 9.945, 11.288], [7.693, 4.267, 3.52], [9.838, 4.673, 5.248], [1.26, 9.876, 3.555], [2.707, 4.739, 9.181], [4.955, 0.852, 2.24], [1.687, 8.15, 5.237], [0.256, 9.691, 9.451], [2.776, 2.01, 0.941], [1.011, 3.533, 5.801], [6.79, 7.421, 6.807], [8.548, 2.146, 8.913], [3.344, 1.422, 5.362], [11.3, 9.604, 6.671], [7.364, 8.93, 2.147], [9.382, 3.283, 1.817], [5.345, 4.642, 8.68], [6.744, 2.195, 0.566], [4.577, 9.636, 2.778]], "Ta": [[8.391, 0.295, 8.405], [9.94, 0.59, 5.62], [2.915, 7.464, 6.682], [3.831, 1.694, 7.1], [6.307, 7.516, 4.944], [8.753, 7.649, 2.492], [4.141, 5.364, 10.246], [1.098, 1.475, 0.266], [10.984, 4.739, 1.406], [5.989, 7.629, 8.528], [2.978, 9.051, 3.898], [8.336, 1.747, 1.485], [4.921, 10.893, 9.86], [8.347, 6.203, 10.583], [5.876, 4.571, 3.661], [5.694, 4.181, 6.783], [1.901, 8.676, 9.845], [2.109, 6.786, 0.955], [11.208, 5.77, 9.768], [1.867, 4.065, 7.54], [11.368, 9.271, 4.819], [9.359, 3.293, 3.985], [4.695, 2.171, 1.026]]}}, "run_times": ["r²SCAN response to a field in our DFT code, 8 runs (96 to 103 atoms): 42 to 52 s each on one H100.", "r²SCAN+rVV10 relaxation in our DFT code, 4 runs (96 to 103 atoms): 95 to 338 s each on 8 vCPUs (AMD EPYC, Intel Xeon).", "r²SCAN+rVV10 force constants in our DFT code, along moves proposed by the learned potential PET-MAD-S 1.6, 4 runs (96 to 103 atoms): 183 to 239 s each on 8 vCPUs (AMD EPYC)."]}